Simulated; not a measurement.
{"formula": "SiP2O7", "space_group": "P-1", "property": "band gap", "method": {"name": "HSE06, without phonons or spin–orbit coupling, but for the values that name the coupling", "program": "dft"}, "notes": ["Coordinates of k are in the reciprocal axes of the conventional cell."], "structure": {"cell": {"a": 4.571, "b": 6.609, "c": 7.523, "alpha": 91.23, "beta": 93.47, "gamma": 104.04}, "sites": [["Si", "1a", 0, 0, 0], ["Si", "1h", 0.5, 0.5, 0.5], ["P", "2i", 0.0093, 0.6367, 0.26], ["P", "2i", 0.3906, 0.7569, 0.8114], ["O", "2i", 0.11, 0.8296, 0.1542], ["O", "2i", 0.1745, 0.3358, 0.5841], ["O", "2i", 0.1933, 0.9088, 0.8286], ["O", "2i", 0.2062, 0.535, 0.8732], ["O", "2i", 0.2821, 0.5547, 0.3141], ["O", "2i", 0.3283, 0.1929, 0.0639], ["O", "2i", 0.4467, 0.7241, 0.6169]], "relaxed_in": "r²SCAN", "starting_structure": "a guess, made by putting other elements into another crystal's structure, and relaxing or resizing it with learned potentials"}, "values": {"band_gap_eV": 8.03, "gap_type": "indirect", "valence_top_at": "zone-boundary point k = (0, 0.5, −0.5)", "conduction_bottom_at": "Γ", "least_direct_gap_eV": 8.07, "least_direct_gap_at": "Γ", "band_gap_with_spin_orbit_eV": 8.03}, "ground_state": {"method": "r²SCAN", "program": "dft", "energy_above_hull_meV_per_atom": 0, "band_gap_eV": 6.83, "magnetic_order": "none"}, "notes_on_the_results": {"notes": ["Spin–orbit coupling doesn't change the gap in r²SCAN on this structure, and so is taken not to change HSE06's."], "on_the_method": {"known_error": "In our tests on 19 crystals other than halides to which it gave over 6 eV, HSE06 missed the measured gap, mostly an edge of absorption, by 0.65 eV on average, and was usually too narrow."}}, "run_times": {"this_property": ["HSE06 single point with band energies (20 atoms, 24 k-points, bands at 4 k-points): 11 s on 16 vCPUs (AMD EPYC).", "r²SCAN+SOC single point with band energies (20 atoms, 48 k-points, with a search for the band edges over many further k-points): 15 s on 16 vCPUs (AMD EPYC).", "Together these used 6.9 vCPU-minutes.", "Of these, the runs added for a study of the band edges with spin–orbit coupling (methods run: r²SCAN+SOC) used 4.0 vCPU-minutes.", "A calculation may also rest on runs that weren't added for it."]}}